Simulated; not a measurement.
{"formula": "Ca2Cu3ZnSn4", "space_group": "P-4m2", "property": "Mössbauer parameters", "of": {"nucleus": "119Sn"}, "method": {"name": "r²SCAN", "program": "dft", "known_error": "In our tests its isomer shifts missed 27 measured ones by 0.12 mm/s on average, and its splittings were typically a quarter off, and too large for tin(II)."}, "notes": ["The parameters are for atoms at rest. Velocities are for the γ ray of 23.87 keV. The splitting has the sign of eQVzz, for the excited level's tabulated quadrupole moment Q of −132 mb (Stone, IAEA, INDC(NDS)-0833, 2021). A site's number counts its element's sites in the structure's order.", "The isomer shift is against CaSnO₃ or SnO₂, from the density at the nucleus by a straight line that is fitted to the measured shifts of 27 sites. How well it ranks similar crystals hasn't been tested.", "Spin–orbit coupling is left out, which can move the gradients at and beside Sn. In our tests it moved some heavy elements' by next to nothing, and Bi's in Bi₂Se₃ by over half."], "structure": {"cell": {"a": 4.375, "c": 11.171}, "sites": [["Ca", "2g", 0, 0.5, 0.2448], ["Cu", "1a", 0, 0, 0], ["Cu", "2g", 0, 0.5, 0.637], ["Zn", "1b", 0.5, 0.5, 0], ["Sn", "1c", 0.5, 0.5, 0.5], ["Sn", "1d", 0, 0, 0.5], ["Sn", "2g", 0, 0.5, 0.8633]], "relaxed_in": "r²SCAN", "starting_structure": "a calculated one from the Alexandria database"}, "values": {"sites": {"Sn1": {"isomer_shift_mm_per_s": 1.98, "quadrupole_splitting_mm_per_s": 1.24, "Vzz_1e21_V_per_m2": -15.0, "asymmetry": 0, "Vzz_axis": "along c"}, "Sn2": {"isomer_shift_mm_per_s": 1.98, "quadrupole_splitting_mm_per_s": 1.19, "Vzz_1e21_V_per_m2": -14.3, "asymmetry": 0, "Vzz_axis": "along c"}, "Sn3": {"isomer_shift_mm_per_s": 1.78, "quadrupole_splitting_mm_per_s": 0.4, "Vzz_1e21_V_per_m2": -4.88, "asymmetry": 0.07, "Vzz_axis": "along c (towards a neighbouring Cu)"}}, "mean_isomer_shift_mm_per_s": 1.88}, "ground_state": {"method": "r²SCAN", "program": "dft", "energy_above_hull_meV_per_atom": 36, "magnetic_order": "none"}, "notes_on_the_results": {"notes": ["By Löwdin's projections, Sn1's valence shell holds 1.49 s and 3.02 p electrons, of which the p orbital along the axis of Vzz holds 1.22 electrons, and the two across it 0.90 each on average; Sn2's valence shell holds 1.49 s and 3.02 p electrons, of which the p orbital along the axis of Vzz holds 1.21 electrons, and the two across it 0.90 each on average; Sn3's valence shell holds 1.53 s and 3.61 p electrons, of which the p orbital along the axis of Vzz holds 1.22 electrons, and the two across it 1.19 each on average. These counts move charge from anions to cations, so they compare only between sites with like neighbours, and to about 0.03 electron. In our tests such counts followed large changes of a gradient, but not always those of about 10%. In a few test crystals an s electron was worth about +3.6 mm/s of shift, and a p electron −0.4."]}, "run_times": {"this_property": ["r²SCAN single point with electric field gradients (10 atoms, 1,960 k-points): 31 s on 16 vCPUs (AMD EPYC).", "r²SCAN single point with electric field gradients (10 atoms, 864 k-points): 65 s on 4 vCPUs (AMD EPYC).", "r²SCAN single point (10 atoms, 384 k-points): 33 s on 4 vCPUs (AMD EPYC).", "Together these used 15 vCPU-minutes."]}}